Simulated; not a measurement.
{"step": "Al(C2H5)3* → Al(C2H5)2* + C2H5*", "covered_by": "Al*, 16 in the cell, or 14.9 a nm²", "face": "RuAl(100)", "about": "Part of a network of reactions for the thermal atomic layer deposition of RuAl on itself. The slab was cut from the crystal at rev-vdW-DF2's lattice (a = 2.993 Å), and is 8.8 Å thick, with its lowest 57% of atoms held and Al outermost. In rev-vdW-DF2 it had the lowest surface energy of 8 endings of 5 low-index faces that aren't polar, each in its smallest cell, at chemical potentials midway between those of the film's equilibria with its two neighbouring solids. In rev-vdW-DF2's tests of this slab with Cl, CO and an adatom, a finer k-mesh than the energies' moved an energy of adsorption by up to 0.02 eV (0.9%), a wider cell (where the site was the same) by 0.02 eV (0.9%), and more held layers by 0.02 eV (1.2%), where the percentages are of those energies' mean size.", "method": "Plane-wave PAW DFT in our DFT code. rev-vdW-DF2 made the structures and vibrations, from starts that learned potentials proposed, and r²SCAN+rVV10, optB88-vdW and RPBE are single points on those structures. optB88-vdW is close kin to rev-vdW-DF2, so their agreement shows little. RPBE has no dispersion, so it binds large fragments too weakly, to the slab and to each other. A star marks what is adsorbed. Energies are electronic, with no zero-point energy unless they say so. PET-MAD ran with D3 dispersion. The slab is Al48Ru36, with its lowest 48 atoms held, in a cell of 1.07 nm² by 30 Å, with a dipole correction. Its k-mesh is 2×2 shifted for structures and 3×3 for energies, which are extrapolated from a Gaussian smearing of 0.2 eV. Each energy had a search for lower electronic states. rev-vdW-DF2's also tested for a magnet, and the other methods have spin only where it found one. In a bond or a structure the slab's atoms are marked (s) and the layer's (l), and z is from the slab's highest atom under the layer alone. Atoms count as bonded within 1.22 times the sum of their covalent radii plus 0.1 Å, and hollows of different stacking aren't told apart. Wavenumbers are with the slab held still, so by the reduced mass the stretch of a bond to one of its atoms is too low, by up to about half where that atom is much the lighter. The layer is held still too, so the stretch of a heavy atom's bond to one of its light atoms can be several times too low. The layer serves as the surface. Its atoms stay near their places in the lowest arrangement found in which all touch the slab, and none of the slab's moves by over about 1.8 Å. Each energy is taken against that layer alone. Whatever the equation names is added to the whole layer. Whether such a layer would form, or last at a process's temperature, isn't tested here. Each reactant and product is at its lowest found, in a cell of its own with the whole layer.", "the_layer_alone_in_rev-vdW-DF2": {"copies_by_their_bonds": {"Al to 4 Al and 1 Ru": 8, "Al to 4 Al": 4, "no bond to the slab": 4}, "contacts_of_bonding_length_between_copies": {"Al–Al": 40}}, "search": "The learned potential PET-MAD began 18 scans and 40 guesses with the bonds half made, and refined the lowest. DFT tried 4 of its lowest paths, and a lower one may exist. Moves between sites are taken to be faster than the step.", "known_errors": ["Against 15 barriers of small molecules on Ru, Rh, Ir and NiAl, derived from measurements (three are those of functionals that match molecular beams, one of them RPBE), the mean absolute error was 0.41 eV (46% of the mean size) in rev-vdW-DF2, 0.50 (55%) in r²SCAN+rVV10, 0.35 (39%) in optB88-vdW and 0.16 (18%) in RPBE. On average rev-vdW-DF2 put the 7 from the gas 0.56 eV (77%) too low, the 5 splittings on the surface 0.29 eV (31%) too low and the 3 recombinations 0.28 eV (22%) too high. In rev-vdW-DF2, 29 differences between them of over 0.2 eV (0.87 on average) were 58% off, and 86% had the right sign. So rev-vdW-DF2 missed our pass mark (0.2 eV and 25%, with differences under 50% off and 85% right in sign). RPBE met it. Trends between faces are barely tested. No measured case had a halogen, a precursor or a large ligand, or was on Mo or a silicide.", "In all 26 whole reactions that were checked against tabulated enthalpies (of metal halides, carbonyls and RuO₄), all four methods put the way from the gaseous precursor to the film too far uphill, by a mean 1.6 to 1.9 eV a molecule (47% to 57% of the mean size). Their spread doesn't show this error, and how it's shared among the steps is unknown.", "That check is of clean faces. Among spectators only two values were checked, water's binding among O on Ru and CO's barrier to burning among O on Rh (with 0.44 of a layer, against the measured 0.5), and the mean absolute error was 0.18 eV (20% of the mean size) in rev-vdW-DF2, 0.33 (37%) in r²SCAN+rVV10, 0.18 (21%) in optB88-vdW and 0.27 (30%) in RPBE. These are too few for a pass.", "A lower arrangement may exist. A fragment that is no step's reactant has seldom had such a start.", "Of 161 random states and tops on covered faces, a search twice as long from another seed found one lower by over 0.1 eV for 29 (18%), by 1.12 eV at most, and only a higher one for 25. It found one for 1 of the 2 that had none.", "In 14 random cases with no spin in the narrower cells, VASP's r²SCAN+rVV10 gave the saddles' heights over their two ends within 0.008 eV of this program's on average (1.0% of their mean size), and 0.04 eV at worst."], "outcome": "On the lowest proposed path DFT found no saddle, and its start relaxed straight to the products. The top is no stationary point: DFT relaxed it with its reacting coordinates held where PET-MAD's path was highest, and with springs on any other bond within the adsorbate that was about to part.", "top_above_the_reactants_eV": {"covered": {"rev-vdW-DF2": -0.01, "r²SCAN+rVV10": 0.03, "optB88-vdW": -0.04, "RPBE": -0.02, "range": "0.07 eV, of values near zero (0.07 eV without RPBE)"}, "clean": {"rev-vdW-DF2": 0.79, "r²SCAN+rVV10": 0.95, "optB88-vdW": 0.74, "RPBE": 0.7}}, "top_above_the_free_molecule_eV": {"covered": {"rev-vdW-DF2": -1.23, "r²SCAN+rVV10": -1.41, "optB88-vdW": -1.33, "RPBE": -0.14, "range": "1.27 eV, 124% of their mean size (0.18 eV without RPBE)", "signs": "agree"}, "clean": {"rev-vdW-DF2": -0.9, "r²SCAN+rVV10": -0.94, "optB88-vdW": -0.95, "RPBE": 0.4}}, "rates": {"about": "By transition-state theory, at kT/h over the highest in free energy of the top and the two sides, with no tunnelling, diffusion or count of equivalent paths. Where two fragments meet, a constant is per site, and is to be multiplied by both coverages. The adsorbate's atoms vibrate harmonically on a rigid slab, with imaginary modes and those under 50 cm⁻¹ raised to that, which understates the entropy of what is loosely bound. They leave out the layer's own vibrations and the entropy of its arrangements. The products apart have no energy here, so no rise to them is counted.", "°C": [200, 300, 400], "forward": {"rev-vdW-DF2_zero_point_change_to_the_top_eV": 0.0, "rev-vdW-DF2_prefactor_over_the_top_at_300_°C_per_s": "1.6e+12", "log10_rate_constant_per_s": {"rev-vdW-DF2": [12.4, 12.3, 12.3], "r²SCAN+rVV10": [11.9, 12.0, 12.0], "optB88-vdW": [12.7, 12.6, 12.6], "RPBE": [12.5, 12.5, 12.4], "range": [0.8, 0.6, 0.6], "range_without_RPBE": [0.8, 0.6, 0.6]}}, "from_the_gas": {"about": "Of an ideal gas that is trapped at every collision, and then either leaves or takes this step, on 15 sites a nm².", "collisions_per_site_and_s_at_10_Pa": [7600.0, 6900.0, 6300.0], "log10_chance_per_collision": {"rev-vdW-DF2": [0.0, 0.0, 0.0], "r²SCAN+rVV10": [0.0, 0.0, 0.0], "optB88-vdW": [0.0, 0.0, 0.0], "RPBE": [-4.7, -4.8, -4.8], "range": [4.7, 4.8, 4.8], "range_without_RPBE": [0.0, 0.0, 0.0]}}}, "in_rev-vdW-DF2": {"apart": {"Al(C2H5)3*": "Al to 2 Al; C to 1 Al"}, "along_the_path": {"top": {"eV_against_the_top_on_the_structures_mesh": 0.0, "parting_Al1–C2_Å": 2.68, "bonded": "Al to 1 Al; C to 1 Al"}, "after": {"eV_against_the_top_on_the_structures_mesh": -0.46, "parting_Al1–C2_Å": 4.43, "bonded": "Al to 2 Al; C to 1 Al"}}, "at_the_top": {"bonds_to_the_slab_Å": {"Al1–Al(l)": [2.58], "C2–Al(l)": [2.04]}, "own_bonds_Å": {"C2–C5": 1.53, "Al1–C9": 1.99, "C9–C12": 1.54, "Al1–C16": 1.99, "C16–C19": 1.54}, "bader_charge_e": -0.27, "bader_charges_e": {"Al1": 1.96, "C2": -0.67, "C5": 0.03, "C9": -0.65, "C12": 0.03, "C16": -0.65, "C19": 0.02}, "work_function_eV": {"the_layer_alone": 4.3, "with_it": 4.04}, "wavenumbers_cm-1": "13 29 42 60 62 68 84 98 102 111 184 192 196 214 224 238 260 281 421 517 561 574 600 628 850 891 895 928 930 933 972 976 988 1153 1162 1164 1167 1210 1211 1356 1359 1363 1387 1390 1412 1432 1434 1437 1442 1450 1451 2814 2894 2895 2897 2897 2915 2920 2930 2935 2950 2965 2967 2971 2975 2988", "structure_Å": "Al1 0.00 0.00 5.43; C2 -0.60 -2.60 5.16; H3 -1.50 -3.23 5.31; H4 -0.77 -1.84 5.97; C5 0.67 -3.40 5.45; H6 0.73 -3.72 6.51; H7 1.58 -2.83 5.23; H8 0.70 -4.31 4.83; C9 1.43 -0.14 6.81; H10 1.22 -1.01 7.46; H11 1.29 0.74 7.47; C12 2.87 -0.18 6.30; H13 3.61 -0.23 7.12; H14 3.11 0.72 5.70; H15 3.06 -1.05 5.65; C16 -1.82 0.70 5.83; H17 -2.10 0.40 6.85; H18 -2.55 0.22 5.15; C19 -1.90 2.23 5.69; H20 -1.66 2.55 4.66; H21 -1.19 2.74 6.36; H22 -2.91 2.62 5.93; Al(l) 0.85 0.30 3.02; Al(l) -0.80 -2.17 3.18"}}, "notes": ["Where a top lies below the reactants or the products, the barrier is only the rise to the higher of those."], "doubts": ["Some of these results are doubtful; see the notes after them."], "notes_on_the_results": {"doubts": ["In rev-vdW-DF2 2 of 5 starts of Al(C2H5)3* didn't stay as they were. The lowest of those became Al(C2H5)2* + C2H5*, 0.52 eV below the given state, which may be short-lived.", "The layer itself may not last. In rev-vdW-DF2 a structure of it in which a copy rose out of contact with the slab lay 0.46 eV lower, and was set aside."]}, "run_times": ["a search for a fragment's layers with the learned potential PET-MAD (108 atoms): 731 s on 16 vCPUs (AMD EPYC).", "anneals by molecular dynamics, and relaxations with a learned potential, and not DFT (100 atoms): 118 s on one shared H100.", "relaxations with a learned potential, and not DFT (100 atoms): 1 s on one shared H100.", "rev-vdW-DF2 relaxation of a slab in our DFT code, 5 runs (100 atoms): 37 to 77 s each on 16 vCPUs (AMD EPYC).", "rev-vdW-DF2 single point on a slab in our DFT code, with a search for lower electronic states, 4 runs (100 to 122 atoms): 21 to 1,519 s each on 16 vCPUs (AMD EPYC, Intel Xeon).", "a search for a fragment's poses with the learned potential PET-MAD (122 atoms): 1,687 s on 16 vCPUs (AMD EPYC).", "a search for a step's saddles with the learned potential PET-MAD (122 atoms): 1,512 s on 16 vCPUs (AMD EPYC).", "rev-vdW-DF2 search for a saddle and its ends in our DFT code, with the learned potential PET-MAD choosing the steps (122 atoms): 1,074 s on 16 vCPUs (AMD EPYC).", "r²SCAN+rVV10 single point on a slab in our DFT code, with a search for lower electronic states, 2 runs (100 to 122 atoms): 231 to 263 s each on 16 vCPUs (AMD EPYC, Intel Xeon).", "optB88-vdW single point on a slab in our DFT code, with a search for lower electronic states, 2 runs (100 to 122 atoms): 52 to 81 s each on 16 vCPUs (AMD EPYC).", "RPBE single point on a slab in our DFT code, with a search for lower electronic states, 2 runs (100 to 122 atoms): 59 to 226 s each on 16 vCPUs (Intel Xeon).", "rev-vdW-DF2 force constants of an adsorbate by finite differences in our DFT code, 4 runs (122 atoms): 664 to 1,979 s each on 16 vCPUs (AMD EPYC, Intel Xeon)."]}